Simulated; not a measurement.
{"series": "elimination from an adsorbed fragment, as the cover of the other sites changes (reaction: SnH₂* → Sn* + H₂(g); crystal: Si; face: (001)-2×1; top layers: with its top layer of Ge; bridging neighbouring atoms of two dimers in one row (Ge and Ge))", "what_changes": "the cover of the other sites", "about": "These values are gathered from the members' own records, and the series may have further members that aren't given here. A pair of members is compared in the methods that have both. The methods disagree on it if two put it in opposite orders, each by more than any stated margin, and it's otherwise too close to tell if one is within that margin. Signs are counted likewise. A percentage is null where the mean size is within the margin. Agreement between methods doesn't show that they're right.", "quantities": [{"quantity": "the reaction energy, in eV", "methods_and_checks": [{"for": ["H"], "about": "Plane-wave PAW DFT on slabs in the DFT code, with no zero-point terms. A learned potential proposed the structures, r²SCAN+rVV10 converged them, and any other method is a single point on those. This sort of step hasn't been checked against measurements. Where 17 of our saddles' energies from the gas were set against experiments, mostly for small molecules on silicon and metals, r²SCAN+rVV10 was off by 0.38 eV on average (70% of their mean size), and too low in 16. On the same structures the error was 0.30 eV (55%) in rev-vdW-DF2, 0.28 eV (51%) in RPBE. RPBE has no dispersion term, so can put a state that dispersion binds, as it does a large adsorbed molecule, far too high. The methods' agreement is therefore also counted without it. A value “on a cluster” is a hybrid's on the slab, corrected to the named method on a cluster that is cut from it, and so isn't independent of that hybrid's."}, {"for": ["none"], "about": "Plane-wave PAW DFT on slabs in the DFT code, with no zero-point terms. A learned potential proposed the structures, r²SCAN+rVV10 converged them, and any other method is a single point on those. This sort of step hasn't been checked against measurements. Where 17 of our saddles' energies from the gas were set against experiments, mostly for small molecules on silicon and metals, r²SCAN+rVV10 was off by 0.38 eV on average (70% of their mean size), and too low in 16. On the same structures the error was 0.30 eV (55%) in rev-vdW-DF2, 0.28 eV (51%) in RPBE. RPBE has no dispersion term, so can put a state that dispersion binds, as it does a large adsorbed molecule, far too high. The methods' agreement is therefore also counted without it."}], "members": [{"member": "H", "note": "In its lowest product a fragment is also bonded to a further atom of the surface, and other members may have missed such a form.", "r²SCAN+rVV10": 0.11, "HSE06-D3(BJ)": 0.12, "rev-vdW-DF2": -0.13, "RPBE": -0.14}, {"member": "none", "note": "Its own record lists a doubt. ", "r²SCAN+rVV10": -0.21, "HSE06-D3(BJ)": -0.23, "rev-vdW-DF2": -0.43, "RPBE": -0.47}], "agreement": {"margin": 0.03, "all methods but RPBE": {"on_each_member's_sign": {"agree": 1, "disagree": 1}, "on_each_pair's_order": {"agree": 1, "disagree": 0}}, "all methods": {"on_each_member's_sign": {"agree": 1, "disagree": 1}, "on_each_pair's_order": {"agree": 1, "disagree": 0}}, "HSE06-D3(BJ) against r²SCAN+rVV10": {"on_each_member's_sign": {"agree": 2, "disagree": 0}, "on_each_pair's_order": {"agree": 1, "disagree": 0}, "mean_difference": -0.005, "mean_absolute_difference_as_percent_of_the_mean_size": 9.4, "mean_absolute_difference_in_changes_between_members_as_percent_of_their_mean_size": 9.4}, "rev-vdW-DF2 against r²SCAN+rVV10": {"on_each_member's_sign": {"agree": 1, "disagree": 1}, "on_each_pair's_order": {"agree": 1, "disagree": 0}, "mean_difference": -0.23, "mean_absolute_difference_as_percent_of_the_mean_size": 143.8, "mean_absolute_difference_in_changes_between_members_as_percent_of_their_mean_size": 6.2}, "RPBE against r²SCAN+rVV10": {"on_each_member's_sign": {"agree": 1, "disagree": 1}, "on_each_pair's_order": {"agree": 1, "disagree": 0}, "mean_difference": -0.255, "mean_absolute_difference_as_percent_of_the_mean_size": 159.4, "mean_absolute_difference_in_changes_between_members_as_percent_of_their_mean_size": 3.1}}}]}